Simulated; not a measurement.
{"formula": "CaInIrO6", "space_group": "P-31c", "property": "vacancy", "of": {"defect": "In vacancy", "charge": 0}, "method": {"name": "r²SCAN supercell, relaxed in a fixed cell", "program": "dft", "known_error": "In 25 pure metals the vacancy's energy was 0.3 eV from the measured one on average and up to 1.1 eV off; no alloy or metallic compound was checked, and of magnetic compounds only two oxides, whose O vacancies were 0.3 and 0.9 eV too high."}, "notes": ["It is in a ferromagnetic supercell of 54 atoms that repeats every 9.3 Å.", "In the compound the chemical potential of In is at most its element's, and wherever it is lower, the vacancy costs less by as much.", "The values leave out spin–orbit coupling.", "The remaining notes are on the crystal's structure and ground state.", "Without a U, r²SCAN can turn an insulating oxide or halide with moments into a metal.", "The magnetic orders were compared without spin–orbit coupling, which is strong on Ir, and can change which is lowest.", "r²SCAN can give a metal moments that are too large, or that the real one lacks, and can choose the wrong order."], "caution": "The crystal's structure or ground state is in some doubt; see the notes after the results.", "values": {"formation_energy_with_its_atom_put_in_its_element_eV": 5.82, "the_same_with_no_atom_moved_eV": 7.79, "element_as": "tetragonal In (space group I4/mmm)", "change_of_net_moment_muB": -2.9}, "structure": {"cell": {"a": 5.391, "c": 9.562}, "sites": [["Ca", "2b", 0, 0, 0], ["In", "2c", "1/3", "2/3", 0.25], ["Ir", "2d", "2/3", "1/3", 0.25], ["O", "12i", 0.0361, 0.3825, 0.638]], "relaxed_in": "r²SCAN", "starting_structure": "a calculated one from the Alexandria database"}, "ground_state": {"method": "r²SCAN", "program": "dft", "energy_above_hull_meV_per_atom": 120, "magnetic_order": "ferromagnetic"}, "notes_on_the_results": {"notes": ["Relaxing moves the nearest atoms: 6 O by between 0.51 Å inwards and 0.15 Å outwards. That counts only the distance from the site, and the whole move is up to 0.92 Å. The distances that shorten by 0.4 Å or more, to under 3.6 Å, are 1 O–O from 3.11 to 1.30 Å, 2 Ca–O from 3.68 to 3.26 Å, 2 Ca–O from 3.98 to 3.37 Å, 2 Ir–O from 3.97 to 3.13 Å and 2 O–O from 3.24 to 2.70 Å. Further out, 2 O move by 0.7 Å.", "A learned potential (PET-OMat) gave DFT its first guess. It also pushed the atoms around this vacancy to look for other minima, and the lowest that it reached in that way led DFT to the form that counts. Such a search can miss a still lower one. Also relaxed: the same site from its first guess, 0.51 eV higher (its largest move is O's 0.16 Å). That comparison is only on the relaxation's coarser k-points.", "The remaining notes are on the crystal's structure and ground state.", "The Ir ions lie on a symmetry axis and, by a rough count from the net moment, may have their d level partly filled. Uniform strains that split it led to no clearly lower state, but no run started from a Jahn–Teller distortion that alternates from ion to ion. So r²SCAN could have missed a gap that needs such a distortion, or an order of the orbitals or charges."]}, "run_times": {"this_property": ["The learned potential PET-OMat, relaxations of a supercell with a vacancy (53 atoms, 1 defect position): 44 s on 16 vCPUs (AMD EPYC).", "r²SCAN relaxation in a fixed cell, 3 runs (3×3×3 k-mesh, spin-polarised): from 62 s (53 atoms, 6 steps) to 2.4 min (54 atoms, 9 steps) on 16 vCPUs (AMD EPYC), summing to 5.3 min.", "r²SCAN single point, 3 runs (spin-polarised): from 76 s (53 atoms, 3×3×3 k-mesh) to 4.4 min (53 atoms, 180 k-points) on 16 vCPUs, summing to 6.9 min.", "r²SCAN single point (18 atoms, 81 k-points, spin-polarised): 14 s on 4 vCPUs (AMD EPYC).", "Together these used 3.5 vCPU-hours.", "Its runs, timed or not, include those on the perfect crystal, but not any shared ones behind its element's energy."]}}